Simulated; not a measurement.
{"material": "amorphous Hf₀.₇Sn₀.₃O₁.₇₁N₀.₁₉ on 4H-SiC", "family": "amorphous insulators on GaN and silicon carbide", "design": {"channel": "4H-SiC", "host": "Hf", "guest": "Sn", "share": 0.3, "nitrogen": 0.1}, "what": "one cell of amorphous Hf₀.₇Sn₀.₃O₁.₇₁N₀.₁₉", "formula": "Hf25Sn11N6O63", "method": "Quenched from the melt with the learned potential PET-MAD, which also gave the vibrations, and relaxed with its cell in r²SCAN (our DFT code). The gap with vibrations is from one snapshot, so its difference from the gap at rest is noisy. A gap is at Γ. It passes over one filled level for every 20 anions, and up to as many empty ones that are spread over fewer than ten atoms. The optical permittivity is from r²SCAN in VASP.", "check_against_measurements": {"summary": "Barriers for holes were compared with 18 photoemission values from three groups, mostly of simple oxides on GaN. A change of insulator within one group's values was 0.63 eV off, against 1.03 eV for predicting no change, but among the metal oxides alone it was hardly better than predicting no change. Barriers for electrons failed the same check (1.6 eV off, no better than no change), and oxynitrides, the interface's own dipole and the other properties are unchecked.", "properties": {"barrier for holes": {"bar": "missed, with an error in a change of 0.63 eV, where 0.5 was allowed and predicting no change gives 1.03", "least_change_taken_as_resolved": "0.65 eV"}}, "failed": {"barrier for electrons": "an error in a change of 1.63 eV, against a bar of 0.50 and 1.60 for predicting no change"}}, "known_limit": "Against 12 measured cases on GaN and SiC, ten of this method's conduction edges were within about 0.8 eV, as often high as low. MgO's was about 3 eV too low, and that of an oxide of Al and Ti 1.5 eV too high. So a change in the barrier for electrons between insulators was no better than predicting none.", "caveats": ["By our own rule, a cell is partly crystallised if its cations' strongest Bragg peak is over half a perfect crystal's. Glassy ones have 0.15 to 0.4 of it, and some lie between.", "The hybrid's gaps of these glasses can miss those of real films by about 2 eV either way. Silica's is 9.9 eV against a measured 8.9 (Afanas'ev and Stesmans, 2000), and MgO's barriers on GaN are 2.3 eV for holes and 0.1 for electrons, against a measured 1.2 and 2.8 (Supardan and colleagues, 2019)."], "quench_ps": 13.8, "partly_crystallised": false, "density_g_cm3": 7.962, "optical_permittivity_zz": 4.202, "gap_ev": {"r2scan": 2.845, "hse06": 3.768, "dielectric_dependent_pbe0": 4.405, "dielectric_dependent_pbe0_with_vibrations": 4.26}, "cations": {"Hf": {"anions_around": 6.24, "median_bond_angstrom": 2.113}, "Sn": {"anions_around": 5.636, "median_bond_angstrom": 2.073}}, "largest_force_left_ev_angstrom": 0.04, "structure_from_learned_potential": {"lattice_angstrom": [[11.283, 0.0, 0.0], [0.0, 11.283, 0.0], [0.0, 0.0, 11.283]], "sites_fractional": [["O", 0.8361, 0.4034, 0.4776], ["Hf", 0.6526, 0.8903, 0.1864], ["Hf", 0.365, 0.0783, 0.8651], ["Sn", 0.348, 0.2839, 0.4584], ["Hf", 0.8888, 0.9081, 0.9316], ["Hf", 0.8588, 0.3825, 0.6639], ["O", 0.1294, 0.5893, 0.5048], ["O", 0.2339, 0.6861, 0.3239], ["O", 0.4825, 0.1123, 0.003], ["N", 0.5076, 0.2585, 0.5489], ["O", 0.8414, 0.9353, 0.4701], ["O", 0.3148, 0.4221, 0.3594], ["O", 0.9281, 0.5419, 0.7171], ["Sn", 0.4388, 0.3143, 0.7149], ["O", 0.845, 0.2922, 0.1882], ["Sn", 0.137, 0.7668, 0.4621], ["Hf", 0.2029, 0.2597, 0.9796], ["Sn", 0.1562, 0.5208, 0.3278], ["Hf", 0.9206, 0.9764, 0.3023], ["Hf", 0.119, 0.5805, 0.035], ["O", 0.3015, 0.915, 0.8086], ["O", 0.9511, 0.9602, 0.7435], ["O", 0.3481, 0.1315, 0.3454], ["O", 0.3468, 0.1212, 0.667], ["N", 0.2558, 0.0799, 0.0226], ["Hf", 0.1582, 0.2154, 0.6494], ["Hf", 0.3615, 0.7683, 0.7151], ["O", 0.7075, 0.8626, 0.0155], ["O", 0.9621, 0.9294, 0.1184], ["Sn", 0.597, 0.6039, 0.7156], ["O", 0.1354, 0.7675, 0.1171], ["O", 0.8073, 0.8181, 0.2546], ["O", 0.9088, 0.7253, 0.0178], ["O", 0.2547, 0.8935, 0.4463], ["O", 0.0316, 0.2428, 0.0111], ["Hf", 0.8782, 0.317, 0.0057], ["O", 0.4449, 0.8944, 0.6097], ["Hf", 0.195, 0.05, 0.407], ["Sn", 0.1423, 0.9558, 0.0899], ["O", 0.7742, 0.0366, 0.2148], ["O", 0.0732, 0.9174, 0.9228], ["O", 0.1668, 0.1325, 0.8113], ["N", 0.5736, 0.4491, 0.3357], ["Sn", 0.7588, 0.0933, 0.497], ["Hf", 0.9091, 0.2999, 0.3525], ["O", 0.3008, 0.277, 0.1292], ["O", 0.2686, 0.6105, 0.7442], ["O", 0.8376, 0.7817, 0.8092], ["O", 0.0576, 0.3805, 0.3408], ["Hf", 0.8508, 0.8553, 0.6394], ["O", 0.5116, 0.2695, 0.1758], ["O", 0.2287, 0.5014, 0.1618], ["O", 0.6818, 0.6337, 0.1186], ["O", 0.6806, 0.4741, 0.6288], ["O", 0.7539, 0.2316, 0.6222], ["Hf", 0.8796, 0.6159, 0.8799], ["O", 0.8112, 0.0646, 0.9142], ["Hf", 0.3989, 0.4228, 0.1964], ["Hf", 0.6772, 0.188, 0.2031], ["O", 0.2884, 0.6637, 0.0043], ["O", 0.6995, 0.5946, 0.8695], ["O", 0.184, 0.2185, 0.4696], ["Hf", 0.5227, 0.2872, 0.9792], ["O", 0.0661, 0.6472, 0.8646], ["O", 0.095, 0.0392, 0.2621], ["N", 0.7081, 0.2231, 0.3781], ["O", 0.5426, 0.065, 0.7844], ["O", 0.1254, 0.0425, 0.5894], ["O", 0.596, 0.2842, 0.8143], ["O", 0.5989, 0.9923, 0.4745], ["Hf", 0.0939, 0.6294, 0.6886], ["Sn", 0.6018, 0.719, 0.9815], ["Hf", 0.7205, 0.1504, 0.7932], ["O", 0.9305, 0.1317, 0.407], ["O", 0.7314, 0.0152, 0.6635], ["O", 0.0201, 0.8246, 0.3414], ["O", 0.2039, 0.4479, 0.9362], ["O", 0.469, 0.4801, 0.7631], ["N", 0.3615, 0.266, 0.8714], ["O", 0.5549, 0.0394, 0.2093], ["O", 0.6967, 0.7497, 0.6142], ["O", 0.0144, 0.3102, 0.6456], ["O", 0.1829, 0.7943, 0.658], ["Hf", 0.3862, 0.1029, 0.1613], ["Hf", 0.5715, 0.8125, 0.5086], ["Hf", 0.3218, 0.7444, 0.1669], ["Sn", 0.596, 0.6074, 0.2664], ["O", 0.9851, 0.7516, 0.5885], ["O", 0.4772, 0.6776, 0.5911], ["O", 0.8345, 0.3039, 0.8281], ["O", 0.0218, 0.5838, 0.2054], ["N", 0.4854, 0.7007, 0.8422], ["O", 0.2848, 0.3483, 0.6241], ["Hf", 0.5027, 0.0618, 0.6155], ["Hf", 0.9554, 0.7449, 0.1859], ["O", 0.4289, 0.6039, 0.2109], ["O", 0.6968, 0.2581, 0.0276], ["Hf", 0.6508, 0.3676, 0.4755], ["O", 0.4584, 0.4541, 0.02], ["Sn", 0.3582, 0.5434, 0.891], ["Sn", 0.1286, 0.9568, 0.753], ["O", 0.9402, 0.483, 0.9914], ["O", 0.3054, 0.9251, 0.1874], ["O", 0.4986, 0.8029, 0.1083], ["O", 0.5861, 0.7725, 0.3352]]}, "structure_after_r2scan": {"lattice_angstrom": [[11.294, -0.086, -0.037], [-0.086, 11.316, 0.127], [-0.037, 0.127, 11.197]], "sites_fractional": [["O", 0.8374, 0.4042, 0.4762], ["Hf", 0.6517, 0.8919, 0.1825], ["Hf", 0.3655, 0.0794, 0.8675], ["Sn", 0.3448, 0.2844, 0.4605], ["Hf", 0.891, 0.9067, 0.9287], ["Hf", 0.8594, 0.3843, 0.6632], ["O", 0.1261, 0.5889, 0.5042], ["O", 0.2384, 0.6873, 0.326], ["O", 0.4833, 0.1136, 0.0045], ["N", 0.5053, 0.2616, 0.5481], ["O", 0.8368, 0.9324, 0.4669], ["O", 0.3163, 0.424, 0.3603], ["O", 0.9269, 0.542, 0.7177], ["Sn", 0.4408, 0.3171, 0.7144], ["O", 0.8469, 0.2924, 0.1898], ["Sn", 0.1364, 0.7655, 0.4583], ["Hf", 0.203, 0.2607, 0.9818], ["Sn", 0.1578, 0.5219, 0.3295], ["Hf", 0.9178, 0.9747, 0.2995], ["Hf", 0.1169, 0.5816, 0.0356], ["O", 0.3053, 0.9151, 0.8114], ["O", 0.956, 0.9513, 0.746], ["O", 0.3451, 0.1304, 0.3514], ["O", 0.3409, 0.1202, 0.6627], ["N", 0.2578, 0.0811, 0.0256], ["Hf", 0.1564, 0.217, 0.6506], ["Hf", 0.361, 0.7708, 0.7152], ["O", 0.709, 0.8642, 0.011], ["O", 0.963, 0.9258, 0.1172], ["Sn", 0.5961, 0.604, 0.7125], ["O", 0.1357, 0.7643, 0.1176], ["O", 0.8043, 0.8174, 0.2515], ["O", 0.9104, 0.7218, 0.0161], ["O", 0.2489, 0.8971, 0.4484], ["O", 0.0324, 0.2412, 0.0137], ["Hf", 0.8799, 0.3143, 0.0069], ["O", 0.442, 0.8958, 0.6066], ["Hf", 0.187, 0.0531, 0.4123], ["Sn", 0.1444, 0.9536, 0.092], ["O", 0.7745, 0.0378, 0.2098], ["O", 0.0767, 0.916, 0.9253], ["O", 0.167, 0.1312, 0.8129], ["N", 0.5758, 0.4486, 0.3321], ["Sn", 0.7626, 0.0922, 0.5009], ["Hf", 0.9108, 0.2989, 0.355], ["O", 0.3, 0.2768, 0.1325], ["O", 0.2684, 0.61, 0.7416], ["O", 0.832, 0.7796, 0.8093], ["O", 0.0587, 0.3808, 0.3418], ["Hf", 0.8521, 0.8527, 0.6387], ["O", 0.5121, 0.2688, 0.1774], ["O", 0.2291, 0.504, 0.1629], ["O", 0.682, 0.632, 0.1165], ["O", 0.6784, 0.4752, 0.6258], ["O", 0.7511, 0.2329, 0.6232], ["Hf", 0.8773, 0.6141, 0.8793], ["O", 0.818, 0.0649, 0.9132], ["Hf", 0.4003, 0.4227, 0.1965], ["Hf", 0.6776, 0.1878, 0.2051], ["O", 0.2878, 0.6652, 0.0002], ["O", 0.6976, 0.5909, 0.8684], ["O", 0.1799, 0.2219, 0.4693], ["Hf", 0.5239, 0.2887, 0.9802], ["O", 0.0644, 0.6486, 0.864], ["O", 0.0944, 0.0368, 0.2612], ["N", 0.7113, 0.2219, 0.3807], ["O", 0.5432, 0.0666, 0.7784], ["O", 0.1204, 0.0445, 0.5914], ["O", 0.5962, 0.2844, 0.8147], ["O", 0.601, 0.9956, 0.4793], ["Hf", 0.0935, 0.6309, 0.6892], ["Sn", 0.6045, 0.7196, 0.978], ["Hf", 0.7213, 0.1509, 0.7944], ["O", 0.9346, 0.1284, 0.4068], ["O", 0.7463, 0.015, 0.6683], ["O", 0.0162, 0.8218, 0.3407], ["O", 0.2034, 0.4481, 0.9371], ["O", 0.4681, 0.4815, 0.7635], ["N", 0.3622, 0.2659, 0.8713], ["O", 0.5548, 0.0384, 0.2125], ["O", 0.6949, 0.75, 0.6127], ["O", 0.0131, 0.3105, 0.6462], ["O", 0.1829, 0.7963, 0.6618], ["Hf", 0.3869, 0.1022, 0.1663], ["Hf", 0.5694, 0.8159, 0.5078], ["Hf", 0.3235, 0.7425, 0.1636], ["Sn", 0.5966, 0.6104, 0.2664], ["O", 0.9857, 0.7522, 0.5863], ["O", 0.4748, 0.6803, 0.59], ["O", 0.8342, 0.3045, 0.8285], ["O", 0.0213, 0.5834, 0.2082], ["N", 0.4869, 0.7003, 0.8402], ["O", 0.2849, 0.349, 0.6244], ["Hf", 0.4957, 0.0657, 0.611], ["Hf", 0.952, 0.7424, 0.1858], ["O", 0.4303, 0.6038, 0.2094], ["O", 0.6976, 0.2566, 0.0278], ["Hf", 0.652, 0.367, 0.4744], ["O", 0.4577, 0.4545, 0.0197], ["Sn", 0.3574, 0.5445, 0.8906], ["Sn", 0.1323, 0.9553, 0.7548], ["O", 0.9403, 0.481, 0.9924], ["O", 0.3088, 0.9218, 0.186], ["O", 0.5009, 0.8024, 0.1036], ["O", 0.5846, 0.7746, 0.3342]]}, "run_times": ["r²SCAN and HSE06 on the channel's crystal in our DFT code (8 atoms): 8 s on 16 vCPUs (Intel Xeon).", "melt, quench and vibrations of the glass with PET-MAD, 6 runs (105 atoms): 1,561 to 1,660 s each on 4 vCPUs (AMD EPYC).", "r²SCAN relaxation of the glass in our DFT code, 6 runs (105 atoms): 185 to 897 s each on 16 vCPUs (AMD EPYC).", "levels of the glass in our DFT code, once with HSE06 and twice with dielectric-dependent PBE0, 6 runs (105 atoms): 459 to 906 s each on 16 vCPUs (AMD EPYC, Intel Xeon).", "melt and quench of the insulator on the channel with PET-MAD, 10 runs (275 atoms): 801 to 3,476 s each on 16 vCPUs (AMD EPYC, Intel Xeon).", "r²SCAN relaxation of the stack in our DFT code, 10 runs (371 atoms): 327 to 1,186 s each on 16 vCPUs (AMD EPYC, Intel Xeon)."]}